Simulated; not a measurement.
{"formula": "NbMo3", "space_group": "P4/mmm", "property": "plasma frequency and Fermi velocity", "method": {"name": "r²SCAN", "program": "The DFT code and BoltzTraP2 26.3.1", "known_error": "In our tests on 28 metals, its plasma frequencies missed the measured ones by 13% in the median and were mostly too high, most of all in the magnets Fe and FeSn, at 1.7 and 2.6 times the measured."}, "notes": ["BoltzTraP2 interpolated the bands from 696 irreducible k-points. The sums over the Fermi surface are at 300 K, without spin–orbit coupling. The plasma frequency is Drude's, unscreened. All electrons are taken to have one mean free path λ, which isn't calculated. Correlations that make electrons heavier are left out."], "values": {"plasma_frequency_eV": 7.46, "rms_fermi_velocity_1e5_m_per_s": 8.73, "resistivity_times_mean_free_path_1e-16_ohm_m2": 8.23, "lowest_plasma_frequency_eV": 7.43, "highest_plasma_frequency_eV": 7.51, "resistivity_times_mean_free_path_along_best_axis_1e-16_ohm_m2": 8.23, "resistivity_times_mean_free_path_along_worst_axis_1e-16_ohm_m2": 8.24}, "structure": {"cell": {"a": 4.503, "c": 3.184}, "sites": [["Nb", "1a", 0, 0, 0], ["Mo", "1c", 0.5, 0.5, 0], ["Mo", "2e", 0, 0.5, 0.5]], "relaxed_in": "r²SCAN", "starting_structure": "a calculated one from the Alexandria database"}, "ground_state": {"method": "r²SCAN", "program": "dft", "energy_above_hull_meV_per_atom": 1, "magnetic_order": "none"}, "notes_on_the_results": {"notes": ["The plasma frequency is 7.43 eV in the ab plane and 7.51 along c, with a root mean square of 7.46. On their own k-mesh, these sums have 0.45 states per eV and atom at the Fermi level.", "The resistivity times λ is 8.23 × 10⁻¹⁶ Ω m² in the ab plane and 8.24 along c, with a harmonic mean of 8.23."]}, "run_times": {"this_property": ["r²SCAN single point with band energies, 5 runs (4 atoms, 648 k-points): from 7 s (bands at 117 k-points) to 24 s (bands at 696 k-points) on 4 vCPUs (Intel Xeon), summing to 67 s.", "BoltzTraP2, band interpolation and Boltzmann transport, 3 runs (4 atoms, 8 bands): from 17 s (117 irreducible k-points) to 27 s (696 irreducible k-points) on 4 vCPUs (AMD EPYC), summing to 66 s.", "Together these used 8.9 vCPU-minutes."]}}